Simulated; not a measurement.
{"formula": "TlCr(SO4)2", "space_group": "C2/m", "property": "magnetic ordering temperature, exchange couplings and magnons", "method": {"name": "r²SCAN+U (U = 1 eV on Cr) fit to collinear orders' energies, with a classical Monte Carlo", "program": "The DFT code and UppASD 6.0.2", "known_error": "On oxides and fluorides with a U it was mostly too low, and came within a quarter of the measured ordering temperature for 7 of 9 in our first test but only 1 of 11 in a second, where it gave 0.1 to 2 times the measured one, and it was far too high for a ferromagnetic iodide."}, "notes": ["These values belong to the calculated collinear order, which may well not be the real one, and another order would have others.", "The couplings are from the energies of collinear orders, with the relaxed crystal held. 10 runs were made, in cells of up to 24 atoms. The k-meshes have 30 to 40 points.", "The model leaves out anisotropy, which can hold a collinear order against a small gain.", "The Curie–Weiss temperature is much rougher than an ordering temperature, and can have the wrong sign where couplings compete.", "A coupling's neighbours are the number of such pairs that an atom of its first site has, on average.", "With the same couplings, quantum spins S would have mean-field and Curie–Weiss temperatures (S + 1)/S times as large as these classical ones.", "With a U the couplings and magnons may still be too strong. Classical spins order too low, which can hide that in the temperature.", "The values leave out spin–orbit coupling.", "The remaining notes are on the crystal's structure and ground state.", "In our tests on oxides, the gap in r²SCAN with a U missed measured ones by 0.5 eV on average, and was about as often too wide as too narrow.", "r²SCAN+U can choose the wrong magnetic order, or give one to a crystal that really has none."], "caution": "Some of these results are doubtful; see the notes after them.", "structure": {"cell": {"a": 8.093, "b": 5.157, "c": 8.197, "beta": 96.19}, "sites": [["Tl", "2a", 0, 0, 0], ["Cr", "2c", 0, 0, 0.5], ["S", "4i", 0.3756, 0, 0.6892], ["O", "4i", 0.2417, 0, 0.552], ["O", "4i", 0.3189, 0, 0.8509], ["O", "8j", 0.0181, 0.2661, 0.3278]], "relaxed_in": "r²SCAN+U (U = 1 eV on Cr)", "starting_structure": "a calculated one from the Alexandria database"}, "values": {"neel_temperature_K": 2.3, "mean_field_temperature_K": 14, "curie_weiss_temperature_K": -10, "model_keeps_the_order": false, "magnon_bandwidth_meV": null, "mean_spins_with_what_they_induce_μB": {"Cr": 3.0}, "chief_couplings": [{"pair": "Cr–Cr", "distance_Å": 4.8, "neighbours": 4, "spins": "half opposed", "J_meV": 0.25}, {"pair": "Cr–Cr", "distance_Å": 5.16, "neighbours": 2, "spins": "opposed", "J_meV": -1.83}, {"pair": "Cr–Cr", "distance_Å": 8.2, "neighbours": 2, "spins": "opposed", "J_meV": -0.03}, {"pair": "Cr–Cr", "distance_Å": 9.11, "neighbours": 4, "spins": "half opposed", "J_meV": 0.0}]}, "ground_state": {"method": "r²SCAN+U", "program": "dft", "energy_above_hull_meV_per_atom": 0, "magnetic_order": "antiferromagnetic"}, "notes_on_the_results": {"notes": ["They are fitted to E = −Σ J e·e over pairs of unit vectors, so a positive J favours parallel spins. There are 4 couplings, out to 9.1 Å, which take in those of longer bonds. The fit has no separate term for 2 bonds within that reach, the shortest at 8.09 Å, so their couplings are either missing or taken in by others. The fit misses the energies by 0.01 meV per spin, where those energies span 4.2 meV per spin.", "All of one atom's couplings add up to: Cr +3.70 meV. In such a sum each counts as positive where it favours this order. In the model, parallel spins lie 3.2 meV per spin above this order, with the structure held.", "Cooled in UppASD, the model ends in a spiral or canted state, 0.02 meV per spin below this order. That gain is 0.9% of the cooled state's energy. In that state the Cr–Cr pairs at 4.80 Å that are opposed in this order have a mean cosine of +0.08, and the Cr–Cr pairs at 4.80 Å that are parallel in this order have a mean cosine of +0.06.", "In a classical Monte Carlo (UppASD) the cooled state orders at 2.3 K, against 14 K in mean field. That state isn't the collinear order that was calculated, but is nearly level with it and has no net moment either, so its temperatures are taken for the crystal's. In one direction its order has next to no stiffness, since its layers or chains are hardly coupled or since couplings cancel, and a lone layer or chain of such spins never quite orders. So the Monte Carlo's figure is only an estimate: the temperature at which the order spreads across the finite sample that was simulated, or across one of its layers. Whether and where the real crystal orders would depend on its anisotropy and on quantum fluctuations, which are left out."]}, "run_times": {"this_property": ["r²SCAN+U single point, 8 runs (24 atoms, spin-polarised): from 8 s (40 k-points) to 17 s (36 k-points) on 16 vCPUs (Intel Xeon), summing to 94 s.", "r²SCAN+U single point, 2 runs (24 atoms, 30 k-points, spin-polarised): 13 to 41 s each on 4 vCPUs.", "UppASD, classical Heisenberg Monte Carlo temperature scan with the model's ground state and spin waves (2 spins and 12 couplings per cell, supercells of some thousands of spins): 41 s on 16 vCPUs (AMD EPYC).", "Together these used 40 vCPU-minutes."]}}